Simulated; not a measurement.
{"reaction": "SeMe → Se + Me", "what": "Loss of Me from methylselenium as a radical, in the gas", "ligands": {"Me": "methyl"}, "about": "Each species is calculated as one uncharged molecule in vacuum, in its lowest form found, whatever its form in a real solid, liquid or vapour. Molecules are chosen to fill series, and some have never been made.", "series": ["Loss of Me from MMe as a radical, in the gas", "Loss of X from SeX as a radical, in the gas"], "method": {"program": "The DFT code, in Gaussian basis sets, with all electrons and scalar relativity (X2C).", "structures": "Shapes, conformers and spins were searched with the learned potential OrbMol-v2. The lowest few of each spin were then relaxed in PBE0-D3(BJ), which also gave the harmonic vibrations. That used x2c-TZVPPall on C and H, and the energies' basis on other atoms.", "energies": "Single points on those structures, each with a search for lower electronic states, in x2c-TZVPPall (quadruple zeta from K on) with added diffuse functions, and with no counterpoise correction. Open shells are unrestricted, and so is a singlet where that lowers it. Each species has the spin that is lowest in ωB97M-V, which is the main method. ωB97M(2) is a double hybrid.", "CCSD(T)": "On restricted Hartree–Fock orbitals, in x2c-TZVPPall, plus MP2's change on going to x2c-QZVPPall with added diffuse functions. Hf to Hg instead have cc-pwCVTZ-PP and cc-pwCVQZ-PP, with core potentials. The valence is correlated, with any shells just under it, and the rest is frozen. It isn't extrapolated to a complete basis.", "thermal_terms": "An ideal gas at 1 bar, of rigid rotors with PBE0-D3(BJ)'s unscaled harmonic vibrations. The entropy of modes under about 100 cm⁻¹ is damped by Grimme's formula. Only one conformer counts, so entropies and free energies of floppy molecules are rough. All the methods share these terms, and the spin–orbit shift.", "charges_and_bond_orders": "Intrinsic charges and spin populations come from the DFT code's own form of intrinsic atomic orbitals, and bond orders are Wiberg–Mayer indices in similar orbitals.", "spin_orbit_coupling": "Only degenerate radicals' first-order lowering is counted, from their PBE0 orbitals, or for a free atom from the DFT code's built-in PBE atom."}, "check_against_measurements": "On 36 measured main-group bond enthalpies (nearly all to H, halogens or alkyls, and none of them to Ga or In), ωB97M-V is off by a mean of 10 kJ/mol (3.1%), and passes the marks that were set beforehand. Its changes between like molecules are 18% off, and 40 of the 40 clear ones have the right sign. The other methods' mean errors are PBE0-D3(BJ) 4.7% on 39, r²SCAN-D4 5.4% on 39, ωB97M(2) 3.3%, CCSD(T) 3.3% on 38. Cases that the two ωB97M functionals were probably fitted to don't count for those.", "check_of_the_search": "Of 139 random reactions that were searched again, with 2.5 times the effort and other random starts, 0 of 263 species and 2 of 32 saddles came out over 4 kJ/mol lower. The largest fall in a barrier was 41 kJ/mol (13%). The reaction enthalpies moved by a mean of 0.1 kJ/mol (0.04%). That leaves out 1 whose repeat hadn't ended.", "products_less_reactants": {"enthalpy_at_298_K_kJ_per_mol": {"ωB97M-V": 264.2, "PBE0-D3(BJ)": 268.3, "r²SCAN-D4": 256.4, "ωB97M(2)": 267.8, "CCSD(T)": 257.7}, "agreement": "The 5 values agree on its sign. They span 12 kJ/mol, or 5% of ωB97M-V's.", "its_parts_kJ_per_mol": {"ωB97M-V electronic energy": 274.5, "spin–orbit shift": -1.8, "PBE0-D3(BJ) zero-point energy": -14.1, "heating to 298 K": 5.6}, "PBE0-D3(BJ)_entropy_at_298_K_J_per_mol_K": 118, "ωB97M-V_Gibbs_energy_at_1_bar_kJ_per_mol": {"298 K": 229, "500 K": 205, "700 K": 180}, "D3(BJ)_dispersion's_part_of_PBE0's_value_kJ_per_mol": 3.9}, "the_broken_bond_in_PBE0-D3(BJ)": {"ligand": "Me", "distances_Å": {"Se–C": 1.932}, "bond_order": 1.06, "relaxed_force_constant_N_per_m": 264, "ligand's_intrinsic_charge_e": -0.04, "ligand's_Bader_charge_e": -0.06, "electronic_energy_to_part_the_unrelaxed_fragments_kJ_per_mol": 307, "their_relaxation_afterwards_kJ_per_mol": {"the rest": 0, "the ligand": -29}}, "ceilings_on_the_rate": {"method": "A rough ceiling, as no path was searched: the equilibrium constant, times the rate at which the two products would rejoin if every collision of hard spheres 5 Å across did so, and at most kT/h. A barrier to rejoining, a change of spin or the need to line up makes the real rate lower, perhaps by powers of ten. It's the forward rate alone, in the high-pressure limit, so a small molecule at a reactor's pressure can be far slower, and a surface far faster. The rates aren't checked against measurements, and an error of 10 kJ/mol changes one 8-fold at 300 °C. The methods share their entropies, whose error can be tenfold too, and isn't in the spread.", "200 °C": {"log10_of_the_rate_per_s": {"ωB97M-V": -12.9, "PBE0-D3(BJ)": -13.4, "r²SCAN-D4": -12.1, "ωB97M(2)": -13.3, "CCSD(T)": -12.2}, "spread_across_methods_in_powers_of_ten": 1.3, "in_ωB97M-V": {"set_by": "the products' parting", "ΔH_kJ_per_mol": 266, "log10_of_the_prefactor_of_exp(−ΔH/RT)_per_s": 16.4}}, "300 °C": {"log10_of_the_rate_per_s": {"ωB97M-V": -7.9, "PBE0-D3(BJ)": -8.2, "r²SCAN-D4": -7.1, "ωB97M(2)": -8.2, "CCSD(T)": -7.3}, "spread_across_methods_in_powers_of_ten": 1.1, "in_ωB97M-V": {"set_by": "the products' parting", "ΔH_kJ_per_mol": 266, "log10_of_the_prefactor_of_exp(−ΔH/RT)_per_s": 16.4}}, "400 °C": {"log10_of_the_rate_per_s": {"ωB97M-V": -4.3, "PBE0-D3(BJ)": -4.6, "r²SCAN-D4": -3.7, "ωB97M(2)": -4.6, "CCSD(T)": -3.8}, "spread_across_methods_in_powers_of_ten": 0.9, "in_ωB97M-V": {"set_by": "the products' parting", "ΔH_kJ_per_mol": 266, "log10_of_the_prefactor_of_exp(−ΔH/RT)_per_s": 16.4}}}, "species": [{"species": "SeMe", "name": "methylselenium", "formula": "CH3Se", "spin": "doublet", "⟨S²⟩_in_ωB97M-V": 0.753, "starts_relaxed": {"by the learned potential": 16, "by DFT, until clearly higher": 3}, "in_PBE0-D3(BJ)": {"bonds_to_the_centre": [{"ligand": "Me", "count": 1, "distances_Å": {"Se–C": 1.932}, "bond_order": 1.06, "relaxed_force_constant_N_per_m": 264, "ligand's_intrinsic_charge_e": -0.04}], "centre's_charge_e": {"intrinsic": 0.04, "Bader": 0.06}, "centre's_intrinsic_spin_population": 0.99, "dipole_moment_D": 1.49, "highest_filled_level_eV": -6.3, "orbital_gap_eV": 2.54, "zero_point_energy_kJ_per_mol": 92.3, "entropy_at_298_K_J_per_mol_K": 254, "strongest_harmonic_infrared_bands_[cm⁻¹,km/mol]": [[520, 29], [1366, 6], [1459, 12], [3056, 5], [3144, 7]], "atoms_Å": "Se 0.000 0.000 0.000; C -0.362 -0.458 -1.841; H -1.317 -0.046 -2.160; H 0.434 0.002 -2.432; H -0.327 -1.535 -1.984"}}, {"species": "Se", "name": "selenium atom", "formula": "Se", "spin": "triplet", "⟨S²⟩_in_ωB97M-V": 2.003, "spins_tried": ["singlet", "triplet"], "electronic_energies_of_other_low_spins_over_this_one_kJ_per_mol": {"broken-symmetry singlet (a mixture of spins, with ⟨S²⟩ = 1.01 in ωB97M-V)": {"ωB97M-V": 37.3, "PBE0-D3(BJ)": 37.9, "r²SCAN-D4": 34.9, "ωB97M(2)": 42.4}}, "in_PBE0-D3(BJ)": {"centre's_intrinsic_spin_population": 2.0, "dipole_moment_D": 0.0, "highest_filled_level_eV": -6.86, "orbital_gap_eV": 2.66, "zero_point_energy_kJ_per_mol": 0.0, "entropy_at_298_K_J_per_mol_K": 177, "atoms_Å": "Se 0.000 0.000 0.000"}}, {"species": "Me", "name": "methyl radical", "formula": "CH3", "smiles": "[CH3]", "spin": "doublet", "⟨S²⟩_in_ωB97M-V": 0.753}], "run_times": ["search over shapes, conformers and spins, with the learned potential OrbMol-v2, 2 runs (4 to 5 atoms): 14 to 17 s each on 4 vCPUs (AMD EPYC).", "PBE0-D3(BJ) relaxations and vibrations, in the DFT code, 3 runs (1 to 5 atoms): 14 to 79 s each on 4 vCPUs (AMD EPYC, Intel Xeon).", "single points in four functionals, with PBE0's charges and bond orders, in the DFT code, 4 runs (1 to 5 atoms): 11 to 36 s each on 4 vCPUs (AMD EPYC).", "CCSD(T) in a triple-zeta basis, and MP2 in a quadruple-zeta one, in the DFT code, 3 runs (1 to 5 atoms): 4 to 53 s each on 4 vCPUs (AMD EPYC).", "PBE0-D3(BJ) single points of the two unrelaxed fragments, in the DFT code (1 atoms): 6 s on 4 vCPUs (AMD EPYC)."]}